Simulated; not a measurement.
{"formula": "V3Cr2Ni", "space_group": "P4/mmm", "property": "magnetic moments under pressure", "method": {"name": "r²SCAN, from cells of slightly less and more volume with the shape and atoms relaxed, at 0 K", "program": "dft", "known_error": "In our tests of r²SCAN on three strongly magnetic metals, the net moment's fall with pressure was within 12% of the measured one in two of them, but three times too small in YFe₂, and in 29 crystals whose d ln m/d ln V was 1 or more, another meta-GGA found no magnetic order in half, and typically differed by a factor of two in the rest."}, "notes": ["r²SCAN can give V, Cr or Mn moments that are too large, or that the real metal lacks, and may then make it far too soft. In one test, on ten metals in which a third or more of the atoms were of those elements and had at least 1 μB, three bulk moduli were 24 to 43% below the measured ones, and the rest within 18%.", "The remaining notes are on the crystal's structure and ground state.", "r²SCAN puts the magnetic metals Cr, Fe and Co too low in energy beside many of their compounds, so one that has been made can seem unstable, most of all where that element is among its competing phases.", "r²SCAN can give a metal moments that are too large, or that the real one lacks, and can choose the wrong order."], "values": {"log_moment_slope_with_log_volume": 3.89, "hydrostatic_bulk_modulus_GPa": 149}, "structure": {"cell": {"a": 2.952, "c": 8.629}, "sites": [["V", "1a", 0, 0, 0], ["V", "2g", 0, 0, 0.3339], ["Cr", "2h", 0.5, 0.5, 0.1707], ["Ni", "1d", 0.5, 0.5, 0.5]], "relaxed_in": "r²SCAN", "starting_structure": "a calculated one from the Alexandria database"}, "ground_state": {"method": "r²SCAN", "program": "dft", "energy_above_hull_meV_per_atom": 77, "magnetic_order": "ferrimagnetic"}, "notes_on_the_results": {"notes": ["With 2% less and more volume (steps of 0.02 in ln V), and the shape and atoms relaxed, in the same magnetic order, the pressure changes by +3.10 and −2.86 GPa, which is a bulk modulus of 149 GPa. Each 1% of volume changes a by 0.33% and c by 0.34%.", "The integral of the spin density's size, which is 1.30 μB per atom, changes by −8.15% when squeezed and by +7.40% when stretched, so d ln m/d ln V is 3.89. The net moment changes by −0.043 and +0.021 μB per formula unit."]}, "run_times": {"this_property": ["r²SCAN relaxation in a fixed cell, 5 runs (6 atoms, 1,152 k-points, spin-polarised): from 15 s to 35 s (both of those: 3 steps) on 16 vCPUs (Intel Xeon), summing to 1.8 min."]}}